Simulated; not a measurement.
{"formula": "K2CrNp2S6", "space_group": "C2/m", "property": "electric field gradients and quadrupole couplings", "method": {"name": "r²SCAN+rVV10", "program": "dft", "known_error": "In our tests on 74 crystals, none a known magnet or with a U, 83 quadrupole couplings lay typically 10% from the measured ones, but small ones can be far off, and in four salts with nearly degenerate d orbitals Fe's Mössbauer splittings were mostly 1.6 to 3 times too large."}, "notes": ["The gradients are for atoms at rest. Vzz is the tensor's principal value of largest size. A coupling is the size of eQVzz/h, for the isotope's tabulated quadrupole moment Q (Stone, IAEA, INDC(NDS)-0833, 2021). A site's number counts its element's sites in the structure's order.", "Spin–orbit coupling is left out, which can move the gradients at and beside Np. In our tests it moved some heavy elements' by next to nothing, and Bi's in Bi₂Se₃ by over half.", "The remaining notes are on the crystal's structure and ground state.", "A partly filled 5f shell has several states in r²SCAN, and a calculation can end in one that is up to 0.1 eV per atom above the lowest, with another gap and another ranking of the magnetic orders.", "The ground state's moments on neptunium are the spins alone, without the orbital moments that spin–orbit coupling brings. The real moments on neptunium, and their order, may be quite different, or they may vanish.", "r²SCAN puts the filled 5f levels of neptunium too high and the empty ones too low, so the real gap may be much wider than r²SCAN's.", "The ground state's two gaps alone don't show whether spin–orbit coupling has inverted the bands.", "With spin–orbit coupling a gap in r²SCAN+rVV10 is usually too narrow, unless the bands are inverted, so it needn't be nearer the real one than the gap without.", "r²SCAN+rVV10 can choose the wrong magnetic order, or give one to a crystal that really has none."], "caution": "The crystal's structure or ground state is in some doubt; see the notes after the results.", "structure": {"cell": {"a": 6.767, "b": 11.53, "c": 7.749, "beta": 107.34}, "sites": [["K", "4g", 0, 0.1718, 0], ["Cr", "2c", 0, 0, 0.5], ["Np", "4h", 0, 0.3336, 0.5], ["S", "4i", 0.2345, 0, 0.3084], ["S", "8j", 0.2201, 0.1527, 0.6935]], "relaxed_in": "r²SCAN+rVV10", "starting_structure": "a calculated one from the Alexandria database"}, "values": {"sites": {"K": {"Vzz_1e21_V_per_m2": -2.28, "asymmetry": 0.17, "isotope": "39K", "quadrupole_coupling_size_MHz": 3.33, "highest_NQR_line_MHz": 1.67}, "Cr": {"Vzz_1e21_V_per_m2": -1.02, "asymmetry": 0.63, "isotope": "53Cr", "quadrupole_coupling_size_MHz": 3.7, "highest_NQR_line_MHz": 1.97}, "Np": {"Vzz_1e21_V_per_m2": null}, "S1": {"Vzz_1e21_V_per_m2": 5.4, "asymmetry": 0.16, "isotope": "33S", "quadrupole_coupling_size_MHz": 9.07, "highest_NQR_line_MHz": 4.55}, "S2": {"Vzz_1e21_V_per_m2": 5.62, "asymmetry": 0.17, "isotope": "33S", "quadrupole_coupling_size_MHz": 9.43, "highest_NQR_line_MHz": 4.74}}}, "ground_state": {"method": "r²SCAN+rVV10", "program": "dft", "energy_above_hull_meV_per_atom": 70, "magnetic_order": "ferromagnetic", "kind_of_order_is_decided_in_this_method": false}, "notes_on_the_results": {"notes": ["In 10²¹ V/m², Vzz comes out as +22.0 (asymmetry 0.37) at Np. That isn't given as a value, since the f shell may be partly filled, and this calculation can't be relied on for which of its orbitals are filled.", "The gradients are those of the magnetic state, whose order, uneven filling of the orbitals or slight distortion can give a site a gradient or an asymmetry that the structure's symmetry forbids. Where it makes a site's atoms differ, the largest is given. Vzz runs from −2.28 to −2.01 at K, from +17.7 to +22.0 at Np and from +5.43 to +5.62 at S2. An NQR line leaves out the hyperfine field of that order, which would split it.", "The remaining notes are on the crystal's structure and ground state.", "The magnetic order is undecided, since an order that lay near or below parallel spins in rougher runs has no final run on this structure.", "Relaxing the crystal in its magnetic order failed or led to another order, so its structure is not its own minimum.", "A distortion to a lower symmetry shifts atoms by up to 0.07 Å, which is averaged out in the structure that is given."]}, "run_times": {"this_property": ["r²SCAN+rVV10 single point with electric field gradients (11 atoms, 360 k-points, spin-polarised): 6.2 min on 16 vCPUs (Intel Xeon)."]}}